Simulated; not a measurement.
{"formula": "InAlP2", "space_group": "P-4m2", "property": "a dopant's or impurity's charge states, levels and formation energy", "of": {"defect": "H on P's site"}, "series": ["Guests on P's site in InAlP2 (P-4m2)", "H on P's site in different crystals"], "results": {"r²SCAN": {"method": {"name": "r²SCAN supercell at one k-point, searched from several starting structures in PBEsol, corrected for its size, and set against HSE06's band edges, with the energies of the states that are stable or nearly so from a larger supercell of 96 atoms", "program": "VASP 6.6.1 for the supercells and the alignment of the band edges, and our DFT code for the host's permittivities, gap in HSE06 and competing phases, with our own scripts for the search, the relaxations and the size correction", "known_error": "As it's run here, against 16 measured levels of s and p elements on a site (12 in Si or Ge), this method was 0.09 eV off on average, or 7% of the gap (34% at worst), where guessing mid-gap is 31% off. That passed our mark. It gave no value for 2 more. The tests of the method as it's run here weren't blind: the calculation, and our rules for which values count, were refined after results on those cases had been seen, though nothing was fitted to them. Formation energies were checked only for 8 interstitial 3d metals in Si, and were 0.43 eV (16%) from measured ones on average, and mostly too low.", "formation_energies": "They are VASP's, all shifted by under 0.01 eV, which is our DFT code's difference from it on single points at a charge of 0, each with its own elements. That is because VASP's PAW files here are lighter."}, "values": {"host_band_gap_in_HSE06_eV": 2.27, "stable_charges": [2, 0, -1, -2], "transition_levels": [{"charges": "+2/0", "above_valence_band_eV": 0.73, "below_conduction_band_eV": 1.53}, {"charges": "0/-1", "above_valence_band_eV": 1.7, "below_conduction_band_eV": 0.57}, {"charges": "-1/-2", "above_valence_band_eV": 2.04, "below_conduction_band_eV": 0.23}], "formation_energy_with_fermi_level_at_valence_band_top_eV": {"+2": 1.46, "+1": 2.29, "0": 2.93, "-1": 4.62, "-2": 6.66, "-3": 9.47}, "formation_energy_with_fermi_level_in_mid_gap_eV": 2.93, "growth_for_these_energies": {"favours_the_defect": "most", "chemical_potentials_from_elements_at_0_K_eV": {"H": -0.71, "P": -0.76}, "in_equilibrium_with": ["the phases into which the crystal would decompose, in its place", "H₂ gas at 1000 K and 1 bar", "elemental In", "solid InP from the Materials Project"]}, "unpaired_electrons": {"+2": 0, "0": 0, "-1": 1, "-2": 0}}, "bader_charges": {"method": "Bader's partition of r²SCAN's density in our DFT code, on VASP's structures and spins, in units of e. They are usually much smaller than formal charges.", "by_the_cell's_charge": {"+2": {"guest": -0.74, "atom_that_it_replaces": -1.59, "nearest_neighbours": [{"element": "Al", "count": 1, "mean_charge": 2.23, "in_the_perfect_crystal": 2.2}]}, "0": {"guest": -0.82, "atom_that_it_replaces": -1.59, "nearest_neighbours": [{"element": "Al", "count": 2, "mean_charge": 2.16, "in_the_perfect_crystal": 2.2}]}, "−1": {"guest": -0.85, "atom_that_it_replaces": -1.59, "nearest_neighbours": [{"element": "Al", "count": 2, "mean_charge": 1.95, "in_the_perfect_crystal": 2.2}]}, "−2": {"guest": -0.77, "atom_that_it_replaces": -1.59, "nearest_neighbours": [{"element": "Al", "count": 1, "mean_charge": 2.21, "in_the_perfect_crystal": 2.2}]}}}, "second_code": {"method": "Our DFT code repeated the stable states in r²SCAN as single points on VASP's structures and spins, with its own PAW files and its own energies of the elements. It then searched each for a lower electronic state, with the spin free and the atoms held. The structures, the band edges, any change in a larger supercell and any hydrogen-like estimate are taken from the first calculation, so those aren't checked.", "levels_above_valence_band": {"(+2/0)": {"VASP_eV": 0.73, "dft_eV": 0.73, "difference_as_percent_of_the_gap": -0.1}, "(0/−1)": {"VASP_eV": 1.7, "dft_eV": 1.7, "difference_as_percent_of_the_gap": 0.2}, "(−1/−2)": {"VASP_eV": 2.04, "dft_eV": 2.02, "difference_as_percent_of_the_gap": -0.7}}, "formation_energy_from_the_elements_in_mid_gap": {"VASP_eV": 2.97, "dft_eV": 2.97, "difference_as_percent": -0.1}, "search_by_charge": {"+2": "It found no state more than 0.05 eV lower.", "0": "It found no state more than 0.05 eV lower.", "−1": "It found no state more than 0.05 eV lower.", "−2": "It found no state more than 0.05 eV lower."}}, "g0w0": {"method": "Our DFT code ran G₀W₀ from r²SCAN, without spin–orbit coupling, on the host's own cell, with a k-mesh of 4×4×3, and on the defect's closed shells, with the supercell's 48 sites and one k-point. A closed shell's quasiparticle gives the level with the atoms held, and our own code corrects that for the cell's size, taking its charge as a point. VASP's energy of the relaxation that follows is added where an electron leaves, and subtracted where one arrives. A level that takes several electrons at once is the mean of its steps. These levels weren't converged in the cell's size or checked against measurements, and a d or f level can depend strongly on the functional from which G₀W₀ starts.", "host's_gap_eV": 2.49, "levels": {"(+2/0)": {"r²SCAN's_level_as_percent_of_HSE06's_gap": 32, "G₀W₀'s_level_above_its_valence_band_eV": 0.81, "as_percent_of_its_gap": 33, "steps": [{"from_charge": 2, "to_charge": 1, "G₀W₀'s_level_with_the_atoms_held_eV": 1.49, "r²SCAN's_relaxation_energy_eV": 0.53}, {"from_charge": 0, "to_charge": 1, "G₀W₀'s_level_with_the_atoms_held_eV": -0.04, "r²SCAN's_relaxation_energy_eV": 0.58, "change_in_a_larger_supercell_eV": 0.13}]}, "(0/−1)": {"r²SCAN's_level_as_percent_of_HSE06's_gap": 75, "G₀W₀'s_level_above_its_valence_band_eV": 1.89, "as_percent_of_its_gap": 76, "steps": [{"from_charge": 0, "to_charge": -1, "G₀W₀'s_level_with_the_atoms_held_eV": 2.35, "change_in_a_larger_supercell_eV": -0.14}]}, "(−1/−2)": {"r²SCAN's_level_as_percent_of_HSE06's_gap": 90, "G₀W₀'s_level_above_its_valence_band_eV": 2.14, "as_percent_of_its_gap": 86, "steps": [{"from_charge": -2, "to_charge": -1, "G₀W₀'s_level_with_the_atoms_held_eV": 1.85, "r²SCAN's_relaxation_energy_eV": 0.27, "change_in_a_larger_supercell_eV": 0.03}]}}}}, "HSE06": {"method": {"name": "HSE06 supercell at one k-point, with the atoms relaxed from where r²SCAN left them after a search in PBEsol, and corrected for its size, with r²SCAN's changes of energy in a larger supercell of 96 atoms", "program": "Our DFT code, after the semilocal runs in VASP 6.6.1, with our own scripts for the search, the relaxations and the size correction", "known_error": "As it's run here, against 18 measured levels of s and p elements on a site (13 in Si or Ge), this method was 0.08 eV off on average, or 9% of the gap (36% at worst), and mostly too high, where guessing mid-gap is 32% off. That passed our mark. The tests of the method as it's run here weren't blind: the calculation, and our rules for which values count, were refined after results on those cases had been seen, though nothing was fitted to them."}, "values": {"host_band_gap_eV": 2.27, "stable_charges": [2, 0, -1, -2], "transition_levels": [{"charges": "+2/0", "above_valence_band_eV": 0.77, "below_conduction_band_eV": 1.49}, {"charges": "0/-1", "above_valence_band_eV": 1.72, "below_conduction_band_eV": 0.54}, {"charges": "-1/-2", "above_valence_band_eV": 1.99, "below_conduction_band_eV": 0.27}]}}, "DD-RSH-CAM": {"method": {"name": "DD-RSH-CAM supercell at one k-point, with the atoms relaxed from where r²SCAN left them after a search in PBEsol, and corrected for its size, with r²SCAN's changes of energy in a larger supercell of 96 atoms", "program": "Our DFT code, after the semilocal runs in VASP 6.6.1, with our own scripts for the search, the relaxations and the size correction", "known_error": "As it's run here, against 16 measured levels of s and p elements on a site (13 in Si or Ge), this method was 0.10 eV off on average, or 10% of the gap (42% at worst), and mostly too high, where guessing mid-gap is 31% off. That passed our mark. It gave no value for 2 more. The tests of the method as it's run here weren't blind: the calculation, and our rules for which values count, were refined after results on those cases had been seen, though nothing was fitted to them."}, "values": {"host_band_gap_eV": 2.37, "stable_charges": [2, 0, -1, -2], "transition_levels": [{"charges": "+2/0", "above_valence_band_eV": 0.82, "below_conduction_band_eV": 1.56}, {"charges": "0/-1", "above_valence_band_eV": 1.77, "below_conduction_band_eV": 0.61}, {"charges": "-1/-2", "above_valence_band_eV": 2.08, "below_conduction_band_eV": 0.3}]}}}, "formation_energy_from_the_elements_in_mid_gap": {"about": "The guest comes from its element at 0 K, and any atom that it replaces returns to its own, so no compound limits their chemical potentials. The Fermi level is in the middle of HSE06's gap, and each method has its own lowest charge there. The elements have r²SCAN's structures and magnetic orders in each method, but for weak moments and moves worth under 0.05 eV, and any change that r²SCAN found in a larger supercell is added in each. Unless it's noted otherwise, the r²SCAN and rev-vdW-DF2 values are VASP's, shifted by our DFT code's difference from it on single points in r²SCAN. The HSE06 value comes from the same code and supercells as its levels, with no dispersion forces. The rev-vdW-DF2 value comes from single points in VASP on r²SCAN's structures and spins, at each charge within 0.5 eV of the lowest in r²SCAN. HSE06's and rev-vdW-DF2's formation energies haven't been checked against measurements.", "r²SCAN": {"program": "VASP, shifted towards our DFT code", "charge": 0, "energy_eV": 2.97}, "HSE06": {"program": "our DFT code", "charge": 0, "energy_eV": 3.02, "by_charge_with_fermi_level_at_valence_band_top_eV": {"+2": 1.47, "0": 3.02, "−1": 4.74, "−2": 6.74}}, "rev-vdW-DF2": {"program": "VASP, shifted towards our DFT code", "charge": 0, "energy_eV": 2.49}, "agreement": {"on_the_sign": "they agree", "spread_eV": 0.53, "spread_as_percent_of_the_mean_size": 19}}, "explaining_quantities": {"about": "These are for the first supercell, and the charges that came out stable, except those whose energy is only an estimate. Each functional relaxes from the last one's structure, and stops once it's predicted to gain under 8 meV more (16 in r²SCAN, after its first step), so distances may be a few hundredths of an Å off its own minimum, or still the last one's. One k-point can split bonds that should be equal, by as much as 6% for a soft centre in a narrow gap, and so a splitting of that size doesn't show a real distortion. A guest's move off its site may be false too. Orbitals are Kohn–Sham ones at the supercell's one k-point, which misses the band edges, and count from that functional's own valence-band top with no correction for the cell's charge, so they aren't transition levels. The nearest atoms needn't all be bonded.", "host_band_edges_on_r²SCAN's_structure_with_the_mean_potentials_aligned": {"r²SCAN": {"valence_band_top_eV": 0.0, "conduction_band_bottom_eV": 1.92}, "HSE06": {"valence_band_top_eV": -0.27, "conduction_band_bottom_eV": 2.0}}, "host_static_permittivity_in_r²SCAN_principal_values": [10.9, 10.9], "r²SCAN": {"moments_and_shares": "within VASP's atomic spheres", "nearest_atoms_of_the_replaced_atom_Å": {"Al": [2.39, 2.39], "In": [2.54, 2.54]}, "by_charge": {"+2": {"nearest_atoms_Å": {"Al": [1.69], "In": [2.91, 3.03], "P": [3.29]}, "guest_off_its_site_Å": 0.77, "largest_move_of_a_host_atom_Å": 0.58, "the_cell's_moment_μB": 0, "highest_filled_orbital": {"eV": -0.42, "percent_on_the_guest": 0}, "lowest_empty_orbital": {"eV": 1.47, "percent_on_the_guest": 4}}, "0": {"nearest_atoms_Å": {"Al": [1.89, 1.89], "P": [3.16, 3.17]}, "guest_off_its_site_Å": 1.29, "largest_move_of_a_host_atom_Å": 0.46, "the_cell's_moment_μB": 0, "highest_filled_orbital": {"eV": -0.12, "percent_on_the_guest": 4}, "lowest_empty_orbital": {"eV": 1.76, "percent_on_the_guest": 1}}, "-1": {"nearest_atoms_Å": {"Al": [1.8, 1.94], "In": [3.06], "P": [3.12]}, "guest_off_its_site_Å": 1.22, "largest_move_of_a_host_atom_Å": 0.54, "the_cell's_moment_μB": 1, "moment_on_the_guest_μB": -0.01, "highest_filled_orbital": {"eV": 1.19, "percent_on_the_guest": 1}, "lowest_empty_orbital": {"eV": 1.92, "percent_on_the_guest": 0}}, "-2": {"nearest_atoms_Å": {"Al": [1.6], "In": [2.31, 2.83], "P": [3.18]}, "guest_off_its_site_Å": 1.09, "largest_move_of_a_host_atom_Å": 1.13, "the_cell's_moment_μB": 0, "highest_filled_orbital": {"eV": 1.14, "percent_on_the_guest": 0}, "lowest_empty_orbital": {"eV": 2.22, "percent_on_the_guest": 0}}}}, "HSE06": {"moments_and_shares": "Hirshfeld's and Voronoi's, in our DFT code", "nearest_atoms_of_the_replaced_atom_Å": {"Al": [2.39, 2.39], "In": [2.54, 2.54]}, "by_charge": {"+2": {"nearest_atoms_Å": {"Al": [1.7], "In": [2.96, 3.08], "P": [3.31]}, "guest_off_its_site_Å": 0.76, "largest_move_of_a_host_atom_Å": 0.6, "the_cell's_moment_μB": 0, "highest_filled_orbital": {"eV": -0.46, "percent_on_the_guest": 0}, "lowest_empty_orbital": {"eV": 2.0}}, "0": {"nearest_atoms_Å": {"Al": [1.87, 1.88], "P": [3.15, 3.17]}, "guest_off_its_site_Å": 1.29, "largest_move_of_a_host_atom_Å": 0.48, "the_cell's_moment_μB": 0, "highest_filled_orbital": {"eV": -0.19, "percent_on_the_guest": 6}, "lowest_empty_orbital": {"eV": 2.08, "percent_on_the_guest": 10}}, "-1": {"nearest_atoms_Å": {"Al": [1.77, 1.96], "In": [3.04, 3.13]}, "guest_off_its_site_Å": 1.19, "largest_move_of_a_host_atom_Å": 0.55, "the_cell's_moment_μB": 1, "moment_on_the_guest_μB": 0.03, "highest_filled_orbital": {"eV": 1.32, "percent_on_the_guest": 10}, "lowest_empty_orbital": {"eV": 2.23, "percent_on_the_guest": 8}}, "-2": {"nearest_atoms_Å": {"Al": [1.58], "In": [2.32, 2.85], "P": [3.17]}, "guest_off_its_site_Å": 1.09, "largest_move_of_a_host_atom_Å": 1.15, "the_cell's_moment_μB": 0, "highest_filled_orbital": {"eV": 1.18, "percent_on_the_guest": 4}, "lowest_empty_orbital": {"eV": 2.61, "percent_on_the_guest": 1}}}}, "DD-RSH-CAM": {"moments_and_shares": "Hirshfeld's and Voronoi's, in our DFT code", "nearest_atoms_of_the_replaced_atom_Å": {"Al": [2.39, 2.39], "In": [2.54, 2.54]}, "by_charge": {"+2": {"nearest_atoms_Å": {"Al": [1.7], "In": [2.93, 3.04], "P": [3.31]}, "guest_off_its_site_Å": 0.75, "largest_move_of_a_host_atom_Å": 0.59, "the_cell's_moment_μB": 0, "highest_filled_orbital": {"eV": -0.46, "percent_on_the_guest": 0}, "lowest_empty_orbital": {"eV": 2.1}}, "0": {"nearest_atoms_Å": {"Al": [1.87, 1.88], "P": [3.15, 3.17]}, "guest_off_its_site_Å": 1.29, "largest_move_of_a_host_atom_Å": 0.47, "the_cell's_moment_μB": 0, "highest_filled_orbital": {"eV": -0.12, "percent_on_the_guest": 6}, "lowest_empty_orbital": {"eV": 2.24}}, "-1": {"nearest_atoms_Å": {"Al": [1.76, 1.95], "In": [3.03, 3.12]}, "guest_off_its_site_Å": 1.19, "largest_move_of_a_host_atom_Å": 0.55, "the_cell's_moment_μB": 1, "moment_on_the_guest_μB": 0.03, "highest_filled_orbital": {"eV": 1.29, "percent_on_the_guest": 10}, "lowest_empty_orbital": {"eV": 2.33, "percent_on_the_guest": 8}}, "-2": {"nearest_atoms_Å": {"Al": [1.58, 3.17], "In": [2.31, 2.84]}, "guest_off_its_site_Å": 1.08, "largest_move_of_a_host_atom_Å": 1.13, "the_cell's_moment_μB": 0, "highest_filled_orbital": {"eV": 1.19, "percent_on_the_guest": 4}, "lowest_empty_orbital": {"eV": 2.74, "percent_on_the_guest": 1}}}}}, "structure": {"host": {"relaxed_in": "r²SCAN", "relaxed_by": "our DFT code", "cell": {"a": 4.016, "c": 5.694}, "sites": [["In", "1a", 0, 0, 0], ["Al", "1c", 0.5, 0.5, 0.5], ["P", "2g", 0, 0.5, 0.2724]], "starting_structure": "a calculated one, made by putting other elements into a structure from the Materials Project or the Crystallography Open Database and relaxing it with the learned potential PET-OMat"}, "defect_in_r²SCAN": {"supercell_vectors_Å": [[-4.016, -8.033, -5.694], [4.016, -8.033, 5.694], [-8.033, 4.016, 5.694]], "the_16_nearest_atoms_from_the_guest_by_charge_Å": {"+2": [["Al", -1.26, -0.03, 1.13], ["In", 0.71, 2.18, -1.79], ["In", 0.74, -2.3, -1.82], ["P", -3.29, -0.03, -0.09], ["P", -1.21, 1.94, 2.48], ["P", -1.21, -2.01, 2.47], ["Al", 3.27, -0.05, 1.54], ["P", -1.32, 1.96, -3.2], ["P", 0.75, 3.93, -0.02], ["P", -1.31, -2.05, -3.2], ["P", 0.77, -4.02, -0.03], ["In", -3.31, 1.98, -1.61], ["In", -3.3, -2.05, -1.6], ["P", 2.78, 1.97, 2.55], ["P", 2.77, -2.08, 2.55], ["Al", -1.29, 3.97, 1.25]], "0": [["Al", -1.88, -0.01, 0.22], ["Al", 1.88, -0.01, 0.24], ["P", 1.98, 2.05, 1.37], ["P", 1.98, -2.08, 1.36], ["P", -2.0, -2.05, 1.37], ["P", -2.01, 2.03, 1.39], ["In", -0.02, 1.53, -2.91], ["In", -0.04, -1.59, -2.9], ["In", -0.01, 2.02, 2.94], ["In", 0.0, -2.06, 2.93], ["P", 0.02, 3.75, -1.35], ["P", 3.82, -0.01, -1.24], ["P", -0.04, -3.8, -1.34], ["P", -3.84, -0.02, -1.24], ["Al", -1.95, 3.97, 0.01], ["P", -0.02, -0.03, 4.44]], "-1": [["Al", 1.79, -0.04, 0.2], ["Al", -1.94, 0.06, 0.08], ["In", -0.19, 1.46, -2.68], ["P", 1.91, 2.0, 1.44], ["In", -0.09, -1.58, -2.74], ["P", 1.92, -2.08, 1.43], ["P", -2.09, -1.98, 1.36], ["P", -2.13, 2.01, 1.43], ["In", -0.11, -2.05, 2.95], ["In", -0.11, 2.01, 2.97], ["P", -0.09, 3.75, -1.23], ["P", 3.81, -0.02, -1.16], ["P", -0.11, -3.82, -1.25], ["P", -4.06, -0.01, -1.18], ["Al", 1.91, 3.96, 0.09], ["Al", 1.89, -4.03, 0.08]], "-2": [["Al", 1.25, 0.04, 1.0], ["In", -1.47, -1.09, -1.4], ["In", -0.99, 1.66, -2.07], ["P", 1.05, -1.97, 2.26], ["Al", -3.09, -0.21, 0.74], ["P", 3.16, 0.01, -0.42], ["P", 1.06, 2.08, 2.23], ["P", -1.02, -3.7, -0.44], ["P", 0.81, -1.9, -3.32], ["P", -1.0, 3.84, -0.44], ["P", -3.0, 1.89, 2.07], ["In", 3.0, 2.05, -1.93], ["Al", 0.94, -3.91, 0.88], ["In", 2.99, -1.99, -2.05], ["P", 1.06, 2.08, -3.56], ["Al", 0.96, 4.08, 0.94]]}}}, "notes": {"on all the methods": ["Charges from +2 to −4 were calculated, in a supercell of 48 atoms whose images lie 10.6 Å apart. There, at one mean-value k-point, away from Γ, VASP relaxed 114 defect structures with PBEsol, and then, with r²SCAN, the best at each charge that the defect held. A relaxation stops, often at its first step in the second functional, once it is predicted to gain under 4 meV more in the first or 8 meV in the second (16 after its first step), and that gain is counted. One that runs out of steps may have up to 50 meV left. The size correction (after Kumagai and Oba) uses a static permittivity of 10.9 to 11.0 by axis. Of the structures in PBEsol, 72 began from random distortions, at charges of +2, +1, 0, −1, −2 and −3. Where PBEsol left other forms near the best there, the lowest few were relaxed in r²SCAN too. Last, nine in PBEsol began from the best structure of a nearby charge. That stage, with its finds carried to nearby charges, lowered the first supercell's own state by 0.09 eV at −2. Since the first supercell's size can decide between close structures, ten more of them, at charges of +2, 0, −1 and −2, were relaxed in r²SCAN in a larger one too. No clearly lower state came of that.", "That near the conduction-band bottom, and at so high a charge, (−1/−2) may not lie in the gap at all, given the error of the correction for the cell's size.", "Only the nearest neighbours are listed, so longer bonds may be left out.", "Every value leaves out spin–orbit coupling, which in r²SCAN narrows the host's gap by 0.05 eV (3%).", "The host was relaxed with its symmetry kept. On a coarser k-mesh that both codes took, VASP's gap with the supercell's PAW files differs from our DFT code's in HSE06 by +0.003 eV (+0.1%), and in DD-RSH-CAM by +0.011 eV (+0.5%).", "DD-RSH-CAM's share of exact exchange comes from the electronic permittivity in r²SCAN, and wasn't made self-consistent. Fitted to the screening in the random-phase approximation on r²SCAN's bands, its inverse range is 1.22 Å⁻¹.", "The search can still miss a lower structure. In 91 settled defects of a random sample, twelve further random starting structures at each charge that they held lowered the least energy at some Fermi level by over 0.1 eV in 11, in r²SCAN's first supercell. The median of those falls was 0.4 eV (17% of the gap), and the largest 1.9 eV. Counting unstable charges too, 27 of 424 states fell by over 0.1 eV. This record's values include no such further random structures.", "At a charge of −2, the stage with random starts replaced the search's earlier state, for a gain of under 0.5 eV. That earlier state may not have gone on to any larger supercell or hybrid, where it could be the lower. ", "To scale any error here, 0.1 eV is 4.4% of this crystal's gap in HSE06. The tests and other runs of ours that the methods' notes cite mostly used earlier builds of the programs."], "on r²SCAN": ["Aligned by the mean electrostatic potential, HSE06's valence-band top lies 0.27 eV below r²SCAN's, and its conduction-band bottom 0.08 eV above r²SCAN's, whose gap is 1.92 eV with the supercell's settings. Unless it is said below, a deep level stays put while those edges move, so its depth changes by that edge's shift.", "With r²SCAN, VASP also relaxed the states that are stable or nearly so in a larger supercell, of 96 atoms whose images lie 13.9 Å apart, and corrected them likewise. That changed their energies by +0.07 eV at +2, +0.07 eV at +1, +0.20 eV at 0, +0.06 eV at −1 and +0.09 eV at −2. The results include those changes, while the structures and the relaxation that follows a capture are the first cell's. Any other charge takes the change of the nearest one that was repeated. Counting from the valence-band top, the first cell alone gave (+2/0) at 0.67 eV; (0/−1) at 1.83 eV; (−1/−2) at 2.02 eV. A still larger cell might move (0/−1) and the formation energy by up to as much again, either way.", "The level (+2/0) takes more than one electron at once (negative U), and there the charge +1 lies 0.10 eV higher.", "At a charge of +2, it has 1 Al at 1.69 Å, where P had 2 Al at 2.39 Å and 2 In at 2.54 Å (of which 2 In are now 2.91 to 3.03 Å away and 1 Al is now 3.62 Å away), and lies 0.8 Å off the site. At a charge of 0, it has 2 Al at 1.89 Å, where P had 2 Al at 2.39 Å and 2 In at 2.54 Å (of which 2 In are now 3.29 to 3.31 Å away), and lies 1.3 Å off the site. At a charge of −1, with one unpaired electron and 44% of the atoms' spin on two Al, it has 2 Al at 1.80 to 1.94 Å, where P had 2 Al at 2.39 Å and 2 In at 2.54 Å (of which 2 In are now 3.06 to 3.16 Å away), and lies 1.2 Å off the site. At a charge of −2, it has 1 Al at 1.60 Å and 1 In at 2.31 Å, where P had 2 Al at 2.39 Å and 2 In at 2.54 Å (of which 1 In is now 2.83 Å away and 1 Al is now 3.18 Å away), and lies 1.1 Å off the site, and one In atom has moved 1.1 Å towards the defect's site.", "These energies put the crystal 14 meV per atom above its competing phases of other formulas, which is within the functional's error, so it is taken as level with them, which narrows the chemical potentials' range or fixes them.", "The atoms then move, by 7.5 amu^½ Å in mass-weighted distance, and give 0.53 eV to phonons, so the emission peaks at 0.90 eV. Of that relaxation, 0.04 eV is the correction for the cell's size, mostly for the ions' polarisation beyond it. The motion and its forces are only those within the cell. By the forces that set off that motion, the phonons' mean energy is 48 meV. That makes the band 0.38 eV wide at half its height in the cold, and 0.44 eV at 300 K. The two states' parabolas cross 0.38 eV up, which is the classical barrier to capture without light. Any error in HSE06's gap passes into these energies. That isn't among the levels above, since the state at a charge of +1 misses being stable by 0.10 eV where it comes nearest. In that state, with one unpaired electron and 53% of the atoms' spin on two In and one P, it has 1 Al at 1.64 Å and 1 In at 2.67 Å, where P had 2 Al at 2.39 Å and 2 In at 2.54 Å (of which 1 In is now 2.79 Å away and 1 Al is now 3.65 Å away), and lies 0.9 Å off the site. Stiff modes rule the phonons' mean energy, and far softer ones the atoms' motion, so that Huang–Rhys factor can't be trusted. In our tests of an earlier version of this method in GaN, emission peaks were 0.15 to 0.9 eV too low, or 4 to 26% of its gap.", "With the Fermi level at the valence-band top, the formation energy is 12.37 eV at a charge of −4. By these runs that charge is never stable, and in a larger cell the defect may not keep it.", "H₂ is taken as no richer than at 1000 K and 1 bar, and all else is at 0 K.", "The size correction reaches 1.8 eV in the first supercell, so the energy at a charge of −3 is less sure.", "The chemical potentials rest on energies at 0 K in r²SCAN, by our DFT code, of the elements, the host and any competing phases, each relaxed within its symmetry and searched for lower magnetic states in small cells. Those phases were picked from lists of known and predicted crystals by earlier calculations and learned potentials' estimates, so one may have been missed. Unmeasured cells that seem to be only the host with a little of the guest weren't counted."], "on HSE06": ["Our DFT code then relaxed the perfect cell and eight of the defect's structures in HSE06, on the same lattice. The perfect cell's atoms hardly moved. The valence-band top and the gap of 2.27 eV are HSE06's by our DFT code for the crystal's own cell, whose atoms were relaxed likewise, but on a k-mesh and with its symmetry kept. That hardly changed the gap.", "At each structure's end our DFT code searched for a lower electronic state, with the net spin free. The atoms were held in that search, so it can miss a state that is lower only once they have moved. For the states that count it found none more than 0.03 eV lower.", "With r²SCAN, VASP also relaxed the states that are stable or nearly so in a larger supercell, of 96 atoms whose images lie 13.9 Å apart, and corrected them likewise. That changed their energies by +0.07 eV at +2, +0.07 eV at +1, +0.20 eV at 0, +0.06 eV at −1 and +0.09 eV at −2. HSE06 wasn't run in that cell, and its energies at those charges are given the same changes. A still larger cell might move a level by up to as much again, either way. Any other charge takes the change of the nearest one that was repeated.", "As the Fermi level rises through the gap, the defect's charge goes from +2 to 0, then −1, then −2. (+2/0) lies 0.77 eV above the valence-band top and 1.49 eV below the conduction-band bottom. It takes more than one electron at once (negative U), and there the charge +1 lies 0.14 eV higher. (0/−1) lies 1.72 eV above the valence-band top and 0.54 eV below the conduction-band bottom. (−1/−2) lies 1.99 eV above the valence-band top and 0.27 eV below the conduction-band bottom.", "Counting from the valence-band top, the study from r²SCAN's energies, in the same gap, has (+2/0) at 0.73 eV; (0/−1) at 1.70 eV; (−1/−2) at 2.04 eV.", "At a charge of +2, it has 1 Al at 1.70 Å, where P had 2 Al at 2.39 Å and 2 In at 2.54 Å (of which 2 In are now 2.96 to 3.08 Å away and 1 Al is now 3.62 Å away), and lies 0.8 Å off the site. At a charge of 0, it has 2 Al at 1.88 Å, where P had 2 Al at 2.39 Å and 2 In at 2.54 Å (of which 2 In are now 3.28 Å away), and lies 1.3 Å off the site. At a charge of −1, with one unpaired electron and 39% of the atoms' spin on two Al, it has 2 Al at 1.77 to 1.96 Å, where P had 2 Al at 2.39 Å and 2 In at 2.54 Å (of which 2 In are now 3.04 to 3.13 Å away), and lies 1.2 Å off the site. At a charge of −2, it has 1 Al at 1.58 Å and 1 In at 2.32 Å, where P had 2 Al at 2.39 Å and 2 In at 2.54 Å (of which 1 In is now 2.85 Å away and 1 Al is now 3.18 Å away), and lies 1.1 Å off the site, and one In atom has moved 1.1 Å towards the defect's site.", "The defect's own relaxation in HSE06 gained 0.01 eV at +2, 0.01 eV at +1, 0.01 eV at 0, 0.02 eV at −1, 0.01 eV at −2, 0.01 eV at −3 and 0.02 eV at −4.", "The following capture's numbers are only for information, and aren't settled, since one of its two states isn't counted as stable. At a charge of +2 the defect can capture an electron from the conduction-band bottom, which frees 1.35 eV. The atoms then move, by 7.8 amu^½ Å in mass-weighted distance, and give 0.58 eV to phonons, so the emission peaks at 0.77 eV. Of that relaxation, 0.04 eV is the correction for the cell's size, mostly for the ions' polarisation beyond it. The motion and its forces are only those within the cell. By the forces that set off that motion, the phonons' mean energy is 53 meV, and so the Huang–Rhys factor is 11. That makes the band 0.41 eV wide at half its height in the cold, and 0.47 eV at 300 K. The two states' parabolas cross 0.26 eV up, which is the classical barrier to capture without light. Any error in HSE06's gap passes into these energies. This capture is at the level (+2/+1), 0.91 eV above the valence-band top and 1.35 eV below the conduction-band bottom. That isn't among the levels above, since the state at a charge of +1 misses being stable by 0.14 eV where it comes nearest. In that state, with one unpaired electron and 44% of the atoms' spin on two In, it has 1 Al at 1.66 Å and 1 In at 2.69 Å, where P had 2 Al at 2.39 Å and 2 In at 2.54 Å (of which 1 In is now 2.80 Å away and 1 Al is now 3.61 Å away), and lies 0.9 Å off the site."], "on DD-RSH-CAM": ["Our DFT code then relaxed the perfect cell and eight of the defect's structures in DD-RSH-CAM, on the same lattice. The perfect cell's atoms moved by up to 0.01 Å, which gained 0.00 eV, and the defect's structures were given the same moves beforehand. The valence-band top and the gap of 2.38 eV are DD-RSH-CAM's by our DFT code for the crystal's own cell, whose atoms were relaxed likewise, but on a k-mesh and with its symmetry kept. That hardly changed the gap. DD-RSH-CAM's share of exact exchange falls from 100% at short range to 12% at long range, which is the inverse of the crystal's electronic permittivity, and is half way between at 0.4 Å.", "At each structure's end our DFT code searched for a lower electronic state, with the net spin free. The atoms were held in that search, so it can miss a state that is lower only once they have moved. For the states that count it found none more than 0.03 eV lower.", "With r²SCAN, VASP also relaxed the states that are stable or nearly so in a larger supercell, of 96 atoms whose images lie 13.9 Å apart, and corrected them likewise. That changed their energies by +0.07 eV at +2, +0.07 eV at +1, +0.20 eV at 0, +0.06 eV at −1 and +0.09 eV at −2. DD-RSH-CAM wasn't run in that cell, and its energies at those charges are given the same changes. A still larger cell might move a level by up to as much again, either way. Any other charge takes the change of the nearest one that was repeated.", "As the Fermi level rises through the gap, the defect's charge goes from +2 to 0, then −1, then −2. (+2/0) lies 0.82 eV above the valence-band top and 1.56 eV below the conduction-band bottom. It takes more than one electron at once (negative U), and there the charge +1 lies 0.12 eV higher. (0/−1) lies 1.77 eV above the valence-band top and 0.61 eV below the conduction-band bottom. (−1/−2) lies 2.08 eV above the valence-band top and 0.30 eV below the conduction-band bottom.", "Counting from the valence-band top, the study from r²SCAN's energies, in HSE06's gap of 2.3 eV, has (+2/0) at 0.73 eV; (0/−1) at 1.70 eV; (−1/−2) at 2.04 eV. That puts (+2/0) 1.53 eV, (0/−1) 0.57 eV and (−1/−2) 0.22 eV below HSE06's conduction-band bottom.", "At a charge of +2, it has 1 Al at 1.70 Å, where P had 2 Al at 2.39 Å and 2 In at 2.54 Å (of which 2 In are now 2.93 to 3.04 Å away and 1 Al is now 3.61 Å away), and lies 0.7 Å off the site. At a charge of 0, it has 2 Al at 1.87 Å, where P had 2 Al at 2.39 Å and 2 In at 2.54 Å (of which 2 In are now 3.27 to 3.29 Å away), and lies 1.3 Å off the site. At a charge of −1, with one unpaired electron and 38% of the atoms' spin on two Al, it has 2 Al at 1.76 to 1.95 Å, where P had 2 Al at 2.39 Å and 2 In at 2.54 Å (of which 2 In are now 3.03 to 3.12 Å away), and lies 1.2 Å off the site. At a charge of −2, it has 1 Al at 1.58 Å and 1 In at 2.31 Å, where P had 2 Al at 2.39 Å and 2 In at 2.54 Å (of which 1 In is now 2.84 Å away and 1 Al is now 3.17 Å away), and lies 1.1 Å off the site, and one In atom has moved 1.1 Å towards the defect's site.", "The defect's own relaxation in DD-RSH-CAM gained 0.01 eV at +2, 0.01 eV at +1, 0.01 eV at 0, 0.01 eV at −1, 0.01 eV at −2, 0.02 eV at −3 and 0.02 eV at −4.", "The following capture's numbers are only for information, and aren't settled, since one of its two states isn't counted as stable. At a charge of +2 the defect can capture an electron from the conduction-band bottom, which frees 1.44 eV. The atoms then move, by 7.7 amu^½ Å in mass-weighted distance, and give 0.57 eV to phonons, so the emission peaks at 0.87 eV. Of that relaxation, 0.04 eV is the correction for the cell's size, mostly for the ions' polarisation beyond it. The motion and its forces are only those within the cell. By the forces that set off that motion, the phonons' mean energy is 52 meV, and so the Huang–Rhys factor is 11. That makes the band 0.41 eV wide at half its height in the cold, and 0.46 eV at 300 K. The two states' parabolas cross 0.33 eV up, which is the classical barrier to capture without light. Any error in DD-RSH-CAM's gap passes into these energies. This capture is at the level (+2/+1), 0.93 eV above the valence-band top and 1.44 eV below the conduction-band bottom. That isn't among the levels above, since the state at a charge of +1 misses being stable by 0.12 eV where it comes nearest. In that state, with one unpaired electron and 43% of the atoms' spin on two In, it has 1 Al at 1.66 Å and 1 In at 2.66 Å, where P had 2 Al at 2.39 Å and 2 In at 2.54 Å (of which 1 In is now 2.77 Å away and 1 Al is now 3.60 Å away), and lies 0.9 Å off the site."]}, "run_times": ["HSE06 single point, with a search for lower states, in our DFT code, 2 runs (48 atoms): 206 to 340 s each on 8 vCPUs (AMD EPYC, Intel Xeon).", "HSE06 relaxation, with a search for lower states, in our DFT code, 9 runs (48 atoms): 145 to 1,992 s each on 8 vCPUs (AMD EPYC, Intel Xeon).", "HSE06 band edges of the host in our DFT code, 2 runs (4 atoms): 7 s each on 16 vCPUs (AMD EPYC).", "HSE06 relaxation of the host's own cell in our DFT code (4 atoms): 10 s on 8 vCPUs (Intel Xeon).", "DD-RSH-CAM single point, with a search for lower states, in our DFT code, 2 runs (48 atoms): 260 to 437 s each on 8 vCPUs (AMD EPYC, Intel Xeon).", "DD-RSH-CAM relaxation, with a search for lower states, in our DFT code, 9 runs (48 atoms): 140 to 1,530 s each on 8 vCPUs (AMD EPYC, Intel Xeon).", "DD-RSH-CAM band edges of the host in our DFT code, 2 runs (4 atoms): 8 to 9 s each on 16 vCPUs (AMD EPYC).", "DD-RSH-CAM relaxation of the host's own cell in our DFT code (4 atoms): 28 s on 8 vCPUs (Intel Xeon).", "HSE06 single point of a reference in our DFT code, 2 runs (2 to 4 atoms): 5 to 54 s each on 8 vCPUs (AMD EPYC, Intel Xeon).", "r²SCAN single point, with a search for lower states, in our DFT code, 5 runs (48 atoms): 30 to 93 s each on 8 vCPUs (AMD EPYC, Intel Xeon).", "r²SCAN single point of a reference in our DFT code, 2 runs (2 to 4 atoms): 4 s each on 8 vCPUs (AMD EPYC).", "G₀W₀ of the host in our DFT code (4 atoms): 9 s on 16 vCPUs (AMD EPYC).", "G₀W₀ of a doped supercell in our DFT code, 3 runs (48 atoms): 37 to 129 s each on 16 vCPUs (AMD EPYC, Intel Xeon)."]}